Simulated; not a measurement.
{"formula": "Sr3Ga3SbSi2O14", "space_group": "P321", "property": "point defect", "of": {"defect": "Mn on Ga's site"}, "method": {"name": "HSE06 supercell at one k-point, with the atoms held where r²SCAN left them after a search in PBEsol, and corrected for its size", "program": "VASP 6.6.1, with our DFT code for the band gap and the permittivities, and pydefect 0.10.1 for the correction", "known_error": "Twelve levels of V to Ni in five semiconductors, none an oxide or halide, lay 0.2 eV too near the valence band on average and up to 0.75."}, "notes": ["Charges from +4 to −4 were calculated, in a supercell of 69 atoms whose images lie 9.7 Å apart. There, at one mean-value k-point, away from Γ, VASP relaxed 55 defect structures with PBEsol, and then, with r²SCAN, the best at each charge that the defect held. A relaxation stops, often at its first step in the second functional, once it is predicted to gain under 4 meV more in the first or 8 meV in the second, and that gain is counted. One that runs out of steps may have up to 50 meV left. The size correction (after Kumagai and Oba) uses a static permittivity of 10.7 to 16.2 by axis.", "Only the nearest neighbours are listed, so longer bonds may be left out.", "The remaining notes are on the crystal's structure and ground state.", "The gap in r²SCAN is typically 20 to 30% too narrow, by our tests."], "caution": "Some of these results are doubtful; see the notes after them.", "values": {"host_band_gap_eV": 5.51, "stable_charges": [2, 1, 0, -1, -3], "transition_levels": [{"charges": "+2/+1", "above_valence_band_eV": 0.15, "below_conduction_band_eV": 5.36}, {"charges": "+1/0", "above_valence_band_eV": 1.95, "below_conduction_band_eV": 3.57}, {"charges": "0/-1", "above_valence_band_eV": 3.56, "below_conduction_band_eV": 1.95}, {"charges": "-1/-3", "above_valence_band_eV": 5.49, "below_conduction_band_eV": 0.02}]}, "structure": {"cell": {"a": 8.286, "c": 5.091}, "sites": [["Sr", "3e", 0.4324, 0, 0], ["Ga", "3f", 0.7493, 0, 0.5], ["Sb", "1a", 0, 0, 0], ["Si", "2d", "1/3", "2/3", 0.4674], ["O", "2d", "1/3", "2/3", 0.7812], ["O", "6g", 0.094, 0.2223, 0.7711], ["O", "6g", 0.1681, 0.6952, 0.3348]], "relaxed_in": "r²SCAN", "starting_structure": "a calculated one from the Materials Cloud three-dimensional crystals database, as copied in the data set Massive Atomic Diversity"}, "ground_state": {"method": "r²SCAN", "program": "our DFT code", "energy_above_hull_meV_per_atom": 0, "magnetic_order": "none"}, "notes_on_the_results": {"notes": ["VASP then ran HSE06 on eight of the defect's structures and on the perfect cell, with the atoms held. Those are the states that were stable in r²SCAN or might become so, with any other spin that lay lowest in PBEsol but that neither of the two could hold, and the hybrid hasn't tested any other charge. The valence-band top is the perfect cell's highest level, moved by r²SCAN's step from its k-point to the true top, and the gap of 5.5 eV is HSE06's by our DFT code. These values leave out spin–orbit coupling, which hardly changes the ground state's gap.", "As the Fermi level rises through the gap, the defect's charge goes from +2 to +1, then 0, then −1, then −3. (+2/+1) lies 0.15 eV above the valence-band top and 5.36 eV below the conduction-band bottom. (+1/0) lies 1.95 eV above the valence-band top and 3.57 eV below the conduction-band bottom. (0/−1) lies 3.56 eV above the valence-band top and 1.95 eV below the conduction-band bottom. (−1/−3) lies 5.49 eV above the valence-band top and 0.02 eV below the conduction-band bottom. It takes more than one electron at once (negative U), and there the charge −2 lies 0.97 eV higher.", "Counting from the valence-band top, the study from r²SCAN's energies, in the same gap, has (+2/+1) at 0.78 eV; (+1/0) at 2.61 eV; (0/−1) at 3.96 eV; (−1/−3) at 5.38 eV.", "At a charge of +2, with two unpaired electrons and 86% of the atoms' spin on one Mn, it has 4 O at 1.74 to 1.79 Å, where Ga had 4 O at 1.83 to 1.86 Å. At a charge of +1, with three unpaired electrons and 93% of the atoms' spin on one Mn, it has 6 O at 1.84 to 2.17 Å, where Ga had 4 O at 1.83 to 1.86 Å, and lies 0.3 Å off the site. At a charge of 0, with four unpaired electrons and 96% of the atoms' spin on one Mn, it has 4 O at 1.85 to 2.01 Å, where Ga had 4 O at 1.83 to 1.86 Å, and lies 0.3 Å off the site. At a charge of −1, with five unpaired electrons and 96% of the atoms' spin on one Mn, it has 4 O at 1.98 to 2.01 Å, where Ga had 4 O at 1.83 to 1.86 Å. At a charge of −3, with five unpaired electrons and 96% of the atoms' spin on one Mn, it has 4 O at 2.00 to 2.08 Å, where Ga had 4 O at 1.83 to 1.86 Å, and one O atom has moved 1.0 Å off its site.", "In HSE06 some of the charge is in a band at a charge of +4, so that state is left out.", "At a charge of −4 at least one starting structure didn't settle, or rearranged the whole cell, and is left out. Where Mn has a partly filled d or f shell, its levels are less sure, since its structures and spins come from semilocal functionals, and a hybrid too can misplace such a shell. That near the valence-band top, and at so high a charge, (+2/+1) may not lie in the gap at all, given the error of the correction for the cell's size. That near the conduction-band bottom, and at so high a charge, (−1/−3) may not lie in the gap at all, given the error of the correction for the cell's size.", "In the study in r²SCAN, the last hole at a charge of +2 is bound hardly more deeply, if at all, than one that traps itself in the perfect crystal, which gains 1.07 eV with its self-interaction avoided. So it may belong or pass to the host, and that charge may not be stable. In the study in r²SCAN, the last electron at a charge of −3 is bound hardly more deeply, if at all, than one that traps itself in the perfect crystal, which gains 0.32 eV with its self-interaction avoided. So it may belong or pass to the host, and that charge may not be stable. HSE06 often makes so wide a gap too narrow, by a few tenths of an eV or, in the widest, by over 2 eV, so levels may lie further from one edge or both than is given, and one just inside the true gap may be missed."]}, "run_times": {"this_property": ["Our DFT code, r²SCAN single point (23 atoms, 36 k-points): 17 s on 4 vCPUs (AMD EPYC).", "Our DFT code, HSE06 single point with band energies (23 atoms, 36 k-points, bands at 2 k-points): 90 s on 16 vCPUs (AMD EPYC).", "Our DFT code, r²SCAN single point with band energies (23 atoms, 72 k-points, bands at 4 k-points): 17 s on 4 vCPUs (AMD EPYC).", "Our DFT code, r²SCAN DFPT Γ-point phonons, permittivity and Born charges with their ground state (23 atoms, 36 k-points, further k-points of its own for the field's response): 61 s on 16 vCPUs (AMD EPYC).", "pydefect, finite-size charge corrections, 65 runs: 2 to 4 s each on 4 vCPUs, summing to 2.4 min.", "Its runs, timed or not, include those on the perfect crystal, and the semilocal search for the defect's structures."]}}